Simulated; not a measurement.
{"formula": "FrTl5F6", "space_group": "C2/m", "property": "effective masses", "method": {"name": "r²SCAN without spin–orbit coupling or phonons, as the bare bands' conductivity masses, averaged over each edge's carriers at 300 K", "program": "The DFT code and BoltzTraP2 26.3.1", "known_error": "Without spin–orbit coupling, masses in compounds of Tl, Pb, Bi, Po or At can be far off, and in our tests on two lead chalcogenides were about four times the measured ones or more."}, "notes": ["A carrier's mass is the harmonic mean over directions.", "The distance to the next band is the least at one k-point, among the states within 0.1 eV of the edge.", "Spin–orbit coupling on its heavy atoms can change the masses markedly.", "Coordinates of k are in the reciprocal axes of the conventional cell.", "The remaining notes are on the crystal's structure and ground state.", "Nearly all the compounds of Fr from which the hull is built are copies of like elements' compounds, so a missing competing phase is likelier than usual.", "Without spin–orbit coupling, the gap in r²SCAN of a halide of Tl or Pb is typically about 10% too narrow.", "With spin–orbit coupling a gap in r²SCAN is usually too narrow, so it needn't be nearer the real one than the gap without."], "values": {"electron_mass_mₑ": 0.72, "electron_masses_by_direction_mₑ": {"at 7° from the normal to the bc plane": 0.42, "at 7° from c": 1.1, "along b": 1.2}, "electron_density_of_states_mass_mₑ": 0.78, "effective_density_of_conduction_states_at_300_K_per_cm3": 1.7e+19, "conduction_bottom_at": "zone-boundary point k = (0, 1, 0)", "distance_to_the_next_conduction_band_eV": 0.43, "hole_mass_mₑ": 1.7, "hole_masses_by_direction_mₑ": {"along b": 1.0, "at 15° from [101]": 2.0, "at 14° from [10−1]": 3.2}, "hole_density_of_states_mass_mₑ": 4.1, "effective_density_of_valence_states_at_300_K_per_cm3": 2e+20, "valence_top_at": "zone-boundary point k = (0.5, 0.5, −0.5)", "distance_to_the_next_valence_band_eV": 0.12}, "structure": {"cell": {"a": 7.014, "b": 12.009, "c": 6.941, "beta": 107.4}, "sites": [["Fr", "2a", 0, 0, 0], ["Tl", "2d", 0, 0.5, 0.5], ["Tl", "4g", 0, 0.3324, 0], ["Tl", "4h", 0, 0.1733, 0.5], ["F", "4i", 0.3226, 0, 0.8055], ["F", "8j", 0.215, 0.3227, 0.7117]], "relaxed_in": "r²SCAN", "starting_structure": "a guess, made by putting other elements into another crystal's structure, with its cell estimated from like compounds, by learned potentials and a fit to DFT's volumes"}, "ground_state": {"method": "r²SCAN", "program": "dft", "energy_above_hull_meV_per_atom": 48, "magnetic_order": "none"}, "run_times": {"this_property": ["r²SCAN single point with band energies, 6 runs (12 atoms, 36 k-points): from 8 s (bands at 64 k-points) to 35 s (bands at 291 k-points) on 16 vCPUs, summing to 2.2 min.", "BoltzTraP2, band interpolation and Boltzmann transport (12 atoms, 6 bands, 705 irreducible k-points): 35 s on 4 vCPUs (Intel Xeon).", "Together these used 38 vCPU-minutes."]}}